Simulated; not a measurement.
{"formula": "CaHfTi2O7", "space_group": "P-1", "property": "relaxed structure and formation energy", "method": {"name": "r²SCAN", "program": "dft", "known_error": "On oxides and halides in our tests, it missed measured formation enthalpies by 0.07 eV per atom and volumes by 1% on average. Its competing phases and elements may have used any of our builds. Put on one zero, their energies agreed within 0.13 meV per atom in nine of ten, but about one magnetic run in fifty ended in another state."}, "notes": ["A learned potential took the relaxation's first steps, and DFT finished it. No distortion of lower symmetry was looked for, except any that an order of spins or orbitals brings, so the crystal may be unstable against one.", "The values with spin–orbit coupling rest on a further run, with no atom moved. All the others leave it out.", "The hull is built from a list of measured and predicted phases of these elements, in the same method. Most of those were relaxed by a learned potential and then loosely by DFT, which in a few left the potential's cell as it was.", "In our tests the cohesive energies of 22 transition metals missed by 0.4 eV per atom on average, and a compound carries its elements' errors in proportion.", "A label such as Ca1 counts that element's sites, in the structure's order.", "The formation energy is relative to fcc Ca, hcp Hf, ω-Ti (lower in r²SCAN than its usual form) and O₂ molecules.", "Our list of phases has no other structure of this formula, so none was compared.", "In a wide-gap oxide of Ti, V, Nb, Ta, Mo or W, the gap in r²SCAN is typically 0 to 15% below the measured edge of absorption, by our tests."], "values": {"formation_energy_eV_per_atom": -3.52, "energy_above_hull_meV_per_atom": 0, "cohesive_energy_eV_per_atom": 6.95, "band_gap_eV": 3.4, "gap_is_direct": false, "least_direct_gap_eV": 3.43, "density_g_per_cm3": 5.62, "volume_Å3_per_atom": 11.45, "magnetic_order": "none", "formation_energy_with_spin_orbit_eV_per_atom": -3.518, "band_gap_with_spin_orbit_eV": 3.39, "least_direct_gap_with_spin_orbit_eV": 3.43, "dimensions_of_bonding": 3, "is_polar": false, "nearest_neighbours_Å": {"Ti–O": 1.81, "Hf–O": 2.02, "Ca–O": 2.38}, "neighbours": {"Ca1 and Ca2": "8 O at 2.38 to 2.52 Å", "Hf1 and Hf2": "7 O at 2.02 to 2.37 Å", "Ti1": "5 O at 1.81 to 2.12 Å", "Ti2 and Ti4": "6 O at 1.86 to 2.03 Å [TiO₆ octahedron, angles 77 to 99°]", "Ti3": "6 O at 1.85 to 2.14 Å [TiO₆ octahedron, uneven bonds, angles 80 to 105°]", "O1 and O13": "1 Ti at 1.94 to 1.96 Å, 2 Hf at 2.09 to 2.33 Å and 1 Ca at 2.50 to 2.52 Å", "O2": "3 Ti (1 at 1.90, 1 at 1.95 and 1 at 1.96 Å) and 1 Ca at 2.52 Å", "O3": "2 Ti at 1.85 and 1.86 Å (145° apart) and 1 Ca at 2.39 Å", "O4, O5, O6 and O11": "1 Ti at 1.81 to 1.98 Å, 1 Hf at 2.02 to 2.19 Å and 2 Ca at 2.38 to 2.50 Å", "O7 and O8": "3 Ti at 1.96 to 2.14 Å and 1 Ca at 2.47 to 2.48 Å", "O9 and O14": "2 Ti at 1.89 to 1.98 Å and 1 Hf at 2.10 to 2.13 Å", "O10 and O12": "1 Ti at 1.92 to 1.93 Å, 2 Hf (1 at 2.08 to 2.09 and 1 at 2.36 to 2.37 Å) and 1 Ca at 2.51 to 2.52 Å"}, "shortest_distances_of_other_pairs_Å": {"Ti–Ti": 3.03, "Hf–Ti": 3.26, "Ca–Ti": 3.28, "Ca–Ca": 3.56, "Ca–Hf": 3.57, "Hf–Hf": 3.6}, "lowest_mixture_of_other_formulas": [{"formula": "CaTi2O5", "space_group": "Pbam", "share_of_atoms": 0.727, "formation_energy_eV_per_atom": -3.408, "structure_is_by_analogy": true}, {"formula": "HfO2", "space_group": "P2_1/c", "share_of_atoms": 0.273, "formation_energy_eV_per_atom": -3.802, "structure_is_from": "the Materials Project"}], "energy_above_that_mixture_meV_per_atom": -4}, "structure": {"cell": {"a": 7.188, "b": 7.216, "c": 11.335, "alpha": 81.03, "beta": 80.87, "gamma": 60.64}, "sites": [["Ca", "2i", 0.0002, 0.2451, 0.0095], ["Ca", "2i", 0.2527, 0.4995, 0.4998], ["Hf", "2i", 0.2544, 0.9989, 0.4756], ["Hf", "2i", 0.4993, 0.7551, 0.9739], ["Ti", "2i", 0.0838, 0.4774, 0.2531], ["Ti", "2i", 0.1272, 0.8768, 0.2454], ["Ti", "2i", 0.3589, 0.6341, 0.7475], ["Ti", "2i", 0.374, 0.1287, 0.7515], ["O", "2i", 0.0381, 0.882, 0.4178], ["O", "2i", 0.0666, 0.2226, 0.7858], ["O", "2i", 0.0775, 0.838, 0.7825], ["O", "2i", 0.1111, 0.3256, 0.4015], ["O", "2i", 0.1655, 0.3927, 0.1032], ["O", "2i", 0.2111, 0.8764, 0.0706], ["O", "2i", 0.2444, 0.4458, 0.7219], ["O", "2i", 0.2991, 0.5553, 0.2784], ["O", "2i", 0.3397, 0.9248, 0.2933], ["O", "2i", 0.3774, 0.1166, 0.5823], ["O", "2i", 0.3798, 0.705, 0.5734], ["O", "2i", 0.3808, 0.1247, 0.9207], ["O", "2i", 0.3841, 0.5344, 0.9163], ["O", "2i", 0.4438, 0.8353, 0.792]], "relaxed_in": "r²SCAN", "before_relaxation": {"source": "a guess, made by putting other elements into another crystal's structure, and relaxing or resizing it with learned potentials", "space_group": "P-1", "cell": {"a": 7.19, "b": 7.218, "c": 11.326, "alpha": 81.05, "beta": 80.88, "gamma": 60.69}, "sites": [["Ca", "2i", 0.0014, 0.2441, 0.0095], ["Ca", "2i", 0.2523, 0.4995, 0.4987], ["Hf", "2i", 0.2544, 0.9993, 0.4755], ["Hf", "2i", 0.4994, 0.754, 0.9738], ["Ti", "2i", 0.081, 0.4784, 0.2528], ["Ti", "2i", 0.1293, 0.8738, 0.2456], ["Ti", "2i", 0.3547, 0.6375, 0.7474], ["Ti", "2i", 0.3735, 0.1283, 0.752], ["O", "2i", 0.0382, 0.8822, 0.4178], ["O", "2i", 0.0678, 0.2205, 0.7877], ["O", "2i", 0.076, 0.838, 0.7823], ["O", "2i", 0.1109, 0.3255, 0.4013], ["O", "2i", 0.165, 0.3928, 0.1029], ["O", "2i", 0.2108, 0.8764, 0.0704], ["O", "2i", 0.2425, 0.4462, 0.7212], ["O", "2i", 0.2961, 0.5558, 0.279], ["O", "2i", 0.3399, 0.9248, 0.293], ["O", "2i", 0.3775, 0.1169, 0.582], ["O", "2i", 0.3795, 0.7046, 0.5733], ["O", "2i", 0.3822, 0.1246, 0.9205], ["O", "2i", 0.3846, 0.5356, 0.9159], ["O", "2i", 0.4447, 0.8348, 0.7917]]}}, "notes_on_the_results": {"notes": ["Through its 8 O, Ca1 shares edges with 2 Ca, 4 Hf and 5 Ti, and a corner with 1 Ti. Through its 8 O, Ca2 shares edges with 2 Ca, 4 Hf and 6 Ti. Through its 7 O, each Hf shares edges with 4 Ca, 2 Hf and 2 Ti, and corners with 4 Ti. Through its 5 to 6 O, each Ti shares edges with 2 to 3 Ca, 0 to 2 Hf and 0 to 2 Ti, and corners with 0 to 1 Ca, 2 Hf and 2 to 6 Ti (Ti–O–Ti 126 to 145°).", "The relaxed crystal is itself among the listed phases, one built by analogy with a form of CaZrTi₂O₇.", "No moments survive from a start with parallel spins.", "The band gap is indirect, from Γ to a point near k = (0.56, 0.22, 0.11). The least direct gap lies at the zone-boundary point k = (0.5, 0, 0). Here k is in the reciprocal axes of the conventional cell."]}, "run_times": {"relaxation_and_ground_state": ["The learned potential PET-MAD, first guess at the structure, which DFT may not use (44 atoms): 14 s on 4 vCPUs (AMD EPYC).", "r²SCAN single point, 3 runs (44 atoms): from 13 s (18 k-points) to 29 s (24 k-points, spin-polarised) on 16 vCPUs (AMD EPYC), summing to 62 s.", "r²SCAN relaxation (44 atoms, 24 k-points, 6 steps): 26 s on 16 vCPUs (AMD EPYC).", "r²SCAN single point with band energies, 2 runs (44 atoms, 24 k-points): 41 s (bands at 60 k-points) and 43 s (bands at 89 k-points) on 16 vCPUs (AMD EPYC).", "r²SCAN+SOC single point with band energies (44 atoms, 18 k-points, bands at 12 k-points): 42 s on 16 vCPUs (AMD EPYC).", "Together these used 58 vCPU-minutes."]}}